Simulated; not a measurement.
{"formula": "C11H14N2OS", "space_group": "P-1", "property": "relaxed structure and formation energy", "method": {"name": "r²SCAN+rVV10", "program": "dft", "known_error": "On molecular and organic crystals with hydrogen in our tests, none with a Hubbard U, it put 14 formation energies 0.1 eV per atom below their measured enthalpies, and made volumes 5% too small, on average. Its competing phases and elements may have used any of our builds. Put on one zero, their energies agreed within 0.13 meV per atom in nine of ten, but about one magnetic run in fifty ended in another state."}, "notes": ["The hull is built from a list of measured and predicted phases of these elements, in the same method. Most of those were relaxed by a learned potential and then loosely by DFT, which in a few left the potential's cell as it was.", "The formation energy leaves out zero-point energy, which matters with so much hydrogen, and in our tests those of compounds rich in N–H bonds lay 0.06 to 0.19 eV per atom below their measured enthalpies.", "The cohesive energy is relative to free atoms, and not to free molecules.", "An organic compound can lie far above the hull and still keep, since its bonds change only over high barriers.", "The groups are judged by their atoms' distances, and leave out bonds to metals.", "A label such as C1 counts that element's sites, in the structure's order.", "The formation energy is relative to graphite, H₂ molecules, O₂ molecules, N₂ molecules and orthorhombic S₈.", "Our list of phases has no other structure of this formula, so none was compared.", "In a crystal of molecules, the gap in r²SCAN+rVV10 was typically 35 to 45% narrower than by G₀W₀ in our tests."], "structure": {"cell": {"a": 7.677, "b": 7.864, "c": 9.81, "alpha": 86.91, "beta": 77.47, "gamma": 65.31}, "sites": [["C", "2i", -0.0256, 0.2501, 0.429], ["C", "2i", 0.1123, 0.0642, 0.3573], ["C", "2i", 0.1382, 0.7453, 0.0055], ["C", "2i", 0.1514, 0.5732, 0.0562], ["C", "2i", 0.2639, 0.7536, 0.8827], ["C", "2i", 0.2901, 0.4064, 0.9858], ["C", "2i", 0.3024, 0.2224, 0.0424], ["C", "2i", 0.4048, 0.5901, 0.8095], ["C", "2i", 0.4152, 0.4181, 0.8624], ["C", "2i", 0.4599, 0.3997, 0.3226], ["C", "2i", 0.4659, 0.8462, 0.3041], ["H", "2i", -0.0215, 0.7174, 0.4825], ["H", "2i", 0.0288, 0.8723, 0.0625], ["H", "2i", -0.037, 0.3593, 0.3528], ["H", "2i", 0.0488, 0.5683, 0.1501], ["H", "2i", 0.1712, 0.7481, 0.5378], ["H", "2i", 0.1722, 0.2431, 0.1231], ["H", "2i", 0.2518, 0.8874, 0.8401], ["H", "2i", 0.3112, 0.1279, 0.9612], ["H", "2i", 0.2929, 0.7914, 0.2038], ["H", "2i", 0.3324, 0.0671, 0.4456], ["H", "2i", 0.3095, 0.4459, 0.3079], ["H", "2i", 0.4323, 0.1531, 0.0873], ["H", "2i", 0.4532, 0.4896, 0.4064], ["H", "2i", 0.4913, 0.7436, 0.6425], ["O", "2i", 0.0591, 0.978, 0.2874], ["N", "2i", 0.304, 1.0002, 0.372], ["N", "2i", 0.436, 0.7492, 0.2114], ["S", "2i", 0.3137, 0.2029, 0.6609]], "relaxed_in": "r²SCAN+rVV10", "before_relaxation": {"source": "a measured one from the Crystallography Open Database", "space_group": "P-1", "cell": {"a": 8.008, "b": 8.211, "c": 10.037, "alpha": 89.39, "beta": 77.65, "gamma": 64.71}, "sites": [["C", "2i", 0.0051, 0.2457, 0.4319], ["C", "2i", 0.1361, 0.0655, 0.3539], ["C", "2i", 0.1408, 0.7388, 0.0087], ["C", "2i", 0.1566, 0.5761, 0.0552], ["C", "2i", 0.2598, 0.7433, 0.889], ["C", "2i", 0.2919, 0.4125, 0.9834], ["C", "2i", 0.308, 0.2365, 0.0344], ["C", "2i", 0.3972, 0.5846, 0.8134], ["C", "2i", 0.4096, 0.4214, 0.8626], ["C", "2i", 0.4735, 0.4093, 0.3167], ["C", "2i", 0.4738, 0.8365, 0.3069], ["H", "2i", 0.0285, 0.7703, 0.4728], ["H", "2i", 0.0493, 0.8463, 0.0584], ["H", "2i", 0.0675, 0.3237, 0.4212], ["H", "2i", 0.0754, 0.5751, 0.1364], ["H", "2i", 0.1077, 0.7011, 0.6028], ["H", "2i", 0.2013, 0.2575, 0.1087], ["H", "2i", 0.248, 0.8542, 0.8585], ["H", "2i", 0.3099, 0.1604, 0.9615], ["H", "2i", 0.334, 0.786, 0.203], ["H", "2i", 0.342, 0.046, 0.4329], ["H", "2i", 0.346, 0.4563, 0.3048], ["H", "2i", 0.4232, 0.1783, 0.0656], ["H", "2i", 0.4782, 0.4811, 0.3894], ["H", "2i", 0.4864, 0.7135, 0.6607], ["O", "2i", 0.0853, 0.9896, 0.2795], ["N", "2i", 0.3181, 0.9932, 0.3721], ["N", "2i", 0.4454, 0.7439, 0.2136], ["S", "2i", 0.3176, 0.2224, 0.6526]]}}, "values": {"formation_energy_eV_per_atom": -0.164, "energy_above_hull_meV_per_atom": 134, "cohesive_energy_eV_per_atom": 4.75, "band_gap_eV": 3.24, "gap_is_direct": false, "least_direct_gap_eV": 3.26, "density_g_per_cm3": 1.41, "volume_Å3_per_atom": 9.05, "magnetic_order": "none", "covalent_groups_of_non_metals_per_formula_unit": {"C11H14N2OS": 1}, "dimensions_of_bonding": 0, "is_polar": false, "nearest_neighbours_Å": {"H–N": 1.02, "C–H": 1.08, "C–O": 1.22, "C–N": 1.33, "C–C": 1.39, "C–S": 1.68}, "neighbours": {"C1, C7 and C10": "3 H at 1.09 to 1.10 Å and 1 C at 1.49 to 1.50 Å", "C2": "1 O at 1.22 Å, 1 N at 1.38 Å and 1 C at 1.50 Å", "C3, C4 and C5": "1 H at 1.08 to 1.09 Å and 2 C at 1.39 Å (C–C–C 120 to 121°)", "C6 and C8": "3 C at 1.39 to 1.50 Å", "C9": "2 C at 1.40 Å and 1 N at 1.43 Å", "C11": "2 N at 1.33 and 1.39 Å (117° apart) and 1 S at 1.68 Å", "H1, H2, H3, H4, H5, H6, H7, H8, H11, H12, H13 and H14": "1 C at 1.08 to 1.10 Å", "H9": "1 N at 1.02 Å, facing 1 O at 1.83 Å (N–H···O 135°)", "H10": "1 N at 1.03 Å, facing 1 S at 2.37 Å (N–H···S 161°)", "O": "1 C at 1.22 Å", "N1 and N2": "1 H at 1.02 to 1.03 Å and 2 C at 1.33 to 1.43 Å (C–N–C 124 to 128°)", "S": "1 C at 1.68 Å"}, "lowest_mixture_of_other_formulas": [{"formula": "(NH4)2S", "space_group": "Fm-3m", "share_of_atoms": 0.379, "formation_energy_eV_per_atom": -0.377, "structure_is_from": "OQMD"}, {"formula": "C", "share_of_atoms": 0.345}, {"formula": "CH4", "space_group": "I-43m", "share_of_atoms": 0.172, "formation_energy_eV_per_atom": -0.258, "structure_is_from": "the Materials Project"}, {"formula": "H2O", "space_group": "R-3", "share_of_atoms": 0.103, "formation_energy_eV_per_atom": -1.067, "structure_is_from": "the Materials Project"}], "energy_above_that_mixture_meV_per_atom": 134}, "measured": ["The calculation began from the structure of COD 2235958 (Kumar et al., Acta Crystallographica E, 2012, doi:10.1107/S1600536812029248)."], "notes_on_the_results": {"notes": ["DFT reaches this structure both by itself and after a learned potential has taken the relaxation's first steps. No distortion of lower symmetry was looked for, except any that an order of spins or orbitals brings, so the crystal may be unstable against one.", "Its volume ends 10% smaller than in the measured structure from which it began. The calculation leaves out thermal and zero-point expansion.", "The strongest bonds, judged by their lengths, form separate C₁₁H₁₄ON₂S groups, and the shortest contact between those is H–H at 2.15 Å. Between atoms other than H it is C–O at 3.20 Å.", "No moments survive from a start with parallel spins.", "The band gap is indirect, from the zone-boundary point k = (0.5, 0.5, 0) to a point near k = (0.14, 0.13, −0.33). The least direct gap lies at the zone-boundary point k = (0, 0, 0.5). Here k is in the reciprocal axes of the conventional cell."]}, "run_times": {"relaxation_and_ground_state": ["The learned potential PET-MAD, first guess at the structure, which DFT may not use (58 atoms): 68 s on 4 vCPUs (AMD EPYC).", "r²SCAN+rVV10 single point, 2 runs (58 atoms, 18 k-points, spin-polarised): 9 to 13 s each on 16 vCPUs (AMD EPYC).", "r²SCAN+rVV10 relaxation, 4 runs (58 atoms): from 7 s (18 k-points, 2 steps) to 38 s (18 k-points, 16 steps) on 16 vCPUs, summing to 86 s.", "r²SCAN+rVV10 single point with band energies, 2 runs (58 atoms, 18 k-points): 11 s (bands at 44 k-points) and 22 s (bands at 107 k-points) on 16 vCPUs (AMD EPYC).", "Together these used 42 vCPU-minutes."]}}